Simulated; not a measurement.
{"formula": "Ni6PdO8", "space_group": "Fm-3m", "property": "Bader charges", "method": {"name": "r²SCAN+U (U = 2.4 eV on Ni), with Bader's analysis of the density", "program": "our DFT code", "known_error": "In our tests on over 100 crystals, our DFT code's and VASP's mean charges of an element differed by 0.01 e in the median, and by about 0.3 e at most, in perchlorates, where our DFT code's match a calculation with all the electrons."}, "notes": ["Sites are numbered by element in the order of the structure's list, and are given only where an element's atoms differ by 0.05 e or more.", "A Bader charge is not an oxidation state: in a salt it's usually smaller, and in an alloy it also counts how the atoms share the space.", "Our own script averages the atoms' charges, and gives any maximum of the density on a bond between two like atoms of a non-metal or metalloid to those atoms.", "The remaining notes are on the crystal's structure and ground state.", "In our tests on oxides of divalent Mn or Ni, the gap in r²SCAN with a U was mostly too narrow, by up to 1.8 eV.", "r²SCAN+U can choose the wrong magnetic order, or give one to a crystal that really has none."], "values": {"mean_charges_e": {"Ni": 1.31, "Pd": 1.42, "O": -1.16}, "charges_of_unlike_sites_e": {"O1": -1.3, "O2": -1.12}, "mean_basin_volumes_Å3": {"Ni": 8.6, "Pd": 9.9, "O": 10.8}}, "structure": {"cell": {"a": 8.391}, "sites": [["Ni", "24d", 0, 0.25, 0.25], ["Pd", "4a", 0, 0, 0], ["O", "8c", 0.25, 0.25, 0.25], ["O", "24e", 0.2373, 0, 0]], "relaxed_in": "r²SCAN+U (U = 2.4 eV on Ni)", "starting_structure": "a calculated one from the Open Quantum Materials Database"}, "ground_state": {"method": "r²SCAN+U", "program": "our DFT code", "energy_above_hull_meV_per_atom": 1, "magnetic_order": "antiferromagnetic"}, "run_times": {"this_property": ["Our DFT code, r²SCAN+U single point with Bader charges (15 atoms, 7×7×7 k-mesh, spin-polarised): 22 s on 16 vCPUs (AMD EPYC)."]}}